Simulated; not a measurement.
{"formula": "LiCdGaF6", "space_group": "P-31c", "property": "relaxed structure and formation energy", "method": {"name": "r²SCAN", "program": "dft", "known_error": "On oxides and halides in our tests, it missed measured formation enthalpies by 0.07 eV per atom and volumes by 1% on average. Its competing phases and elements may have used any of our builds. Put on one zero, their energies agreed within 0.13 meV per atom in nine of ten, but about one magnetic run in fifty ended in another state."}, "notes": ["A learned potential took the relaxation's first steps, and DFT finished it. No distortion of lower symmetry was looked for, except any that an order of spins or orbitals brings, so the crystal may be unstable against one.", "The hull is built from a list of measured and predicted phases of these elements, in the same method. Most of those were relaxed by a learned potential and then loosely by DFT, which in a few left the potential's cell as it was.", "The formation energy is relative to bcc Li, hcp Cd, α-Ga and F₂ molecules.", "Our list of phases has no other structure of this formula, so none was compared.", "The gap of a halide in r²SCAN is typically 25 to 35% too narrow, by our tests."], "values": {"formation_energy_eV_per_atom": -2.855, "energy_above_hull_meV_per_atom": 0, "cohesive_energy_eV_per_atom": 4.05, "band_gap_eV": 5.42, "gap_is_direct": false, "least_direct_gap_eV": 5.44, "density_g_per_cm3": 4.75, "volume_Å3_per_atom": 11.77, "magnetic_order": "none", "dimensions_of_bonding": 3, "is_polar": false, "nearest_neighbours_Å": {"Ga–F": 1.89, "Li–F": 2.0, "Cd–F": 2.24}, "neighbours": {"Li": "6 F at 2.00 Å [LiF₆ octahedron, angles 80 to 95°]", "Cd": "6 F at 2.24 Å [CdF₆ octahedron]", "Ga": "6 F at 1.89 Å [GaF₆ octahedron, angles 85 to 92°]", "F": "1 Ga at 1.89 Å, 1 Li at 2.00 Å and 1 Cd at 2.24 Å"}, "shortest_distances_of_other_pairs_Å": {"Li–Ga": 2.92, "Li–Cd": 3.77, "Cd–Ga": 3.77}, "lowest_mixture_of_other_formulas": [{"formula": "LiGaF4", "space_group": "P2_1/c", "share_of_atoms": 0.667, "formation_energy_eV_per_atom": -3.013, "structure_is_by_analogy": true}, {"formula": "CdF2", "space_group": "Fm-3m", "share_of_atoms": 0.333, "formation_energy_eV_per_atom": -2.495, "structure_is_from": "the Materials Project"}], "energy_above_that_mixture_meV_per_atom": -15}, "structure": {"cell": {"a": 5.065, "c": 9.536}, "sites": [["Li", "2c", "1/3", "2/3", 0.25], ["Cd", "2b", 0, 0, 0], ["Ga", "2d", "2/3", "1/3", 0.25], ["F", "12i", 0.0158, 0.3653, 0.639]], "relaxed_in": "r²SCAN", "before_relaxation": {"source": "a calculated one from the Alexandria database", "space_group": "P-31c", "cell": {"a": 5.175, "c": 9.644}, "sites": [["Li", "2c", "1/3", "2/3", 0.25], ["Cd", "2b", 0, 0, 0], ["Ga", "2d", "2/3", "1/3", 0.25], ["F", "12i", 0.0174, 0.3655, 0.6388]]}}, "notes_on_the_results": {"notes": ["Through its 6 F, Li shares edges with 3 Ga, and corners with 6 Cd. Through its 6 F, Cd shares corners with 6 Li and 6 Ga. Through its 6 F, Ga shares edges with 3 Li, and corners with 6 Cd.", "The relaxed crystal is itself among the listed phases, one from Alexandria.", "No moments survive from a start with parallel spins.", "The band gap is indirect, from a point near k = (0.28, 0.28, 0.38) to Γ. The least direct gap lies at Γ. Here k is in the reciprocal axes of the conventional cell."]}, "run_times": {"relaxation_and_ground_state": ["The learned potential PET-MAD, first guess at the structure, which DFT may not use (18 atoms): 14 s on 4 vCPUs (AMD EPYC).", "r²SCAN single point, 2 runs (18 atoms): 13 s (48 k-points, spin-polarised) and 17 s (256 k-points) on 4 vCPUs (Intel Xeon).", "r²SCAN relaxation (18 atoms, 48 k-points, 5 steps): 12 s on 4 vCPUs (Intel Xeon).", "r²SCAN single point with band energies, 3 runs (18 atoms, 48 k-points): from 10 s (bands at 12 k-points) to 33 s (bands at 52 k-points) on 4 vCPUs (Intel Xeon), summing to 54 s.", "Together these used 7.3 vCPU-minutes."]}}